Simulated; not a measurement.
{"formula": "RbCaSbS4", "space_group": "P2_1/m", "property": "relaxed structure and formation energy", "method": {"name": "r²SCAN+rVV10", "program": "dft"}, "notes": ["The values with spin–orbit coupling rest on a further run, with no atom moved. All the others leave it out.", "The hull is built from a list of measured and predicted phases of these elements, in the same method. Most of those were relaxed by a learned potential and then loosely by DFT, which in a few left the potential's cell as it was.", "A label such as S1 counts that element's sites, in the structure's order.", "The formation energy is relative to bcc Rb, fcc Ca, rhombohedral Sb and orthorhombic S₈.", "Our list of phases has no other structure of this formula, so none was compared.", "The gap in r²SCAN+rVV10 is typically 20 to 30% too narrow, by our tests."], "structure": {"cell": {"a": 6.799, "b": 6.908, "c": 8.891, "beta": 107.49}, "sites": [["Rb", "2e", 0.247, 0.25, 0.4419], ["Ca", "2e", 0.2722, 0.25, 0.9459], ["Sb", "2e", 0.7258, 0.25, 0.8277], ["S", "2e", 0.9428, 0.25, 0.0849], ["S", "2e", 0.9253, 0.25, 0.6571], ["S", "4f", 0.505, 0.49, 0.2125]], "relaxed_in": "r²SCAN+rVV10", "before_relaxation": {"source": "a guess, made by putting other elements into a known structure and scaling its cell", "space_group": "P2_1/m", "cell": {"a": 6.752, "b": 6.957, "c": 9.345, "beta": 107.56}, "sites": [["Rb", "2e", 0.2318, 0.25, 0.4334], ["Ca", "2e", 0.2662, 0.25, 0.953], ["Sb", "2e", 0.7083, 0.25, 0.8266], ["S", "2e", 0.8917, 0.25, 0.0545], ["S", "2e", 0.8974, 0.25, 0.6822], ["S", "4f", 0.4938, 0.5073, 0.2136]]}}, "values": {"formation_energy_eV_per_atom": -1.167, "energy_above_hull_meV_per_atom": 44, "cohesive_energy_eV_per_atom": 3.76, "band_gap_eV": 2.38, "gap_is_direct": false, "least_direct_gap_eV": 2.41, "density_g_per_cm3": 3.13, "volume_Å3_per_atom": 28.45, "magnetic_order": "none", "formation_energy_with_spin_orbit_eV_per_atom": -1.164, "band_gap_with_spin_orbit_eV": 2.38, "least_direct_gap_with_spin_orbit_eV": 2.41, "dimensions_of_bonding": 3, "is_polar": false, "nearest_neighbours_Å": {"Sb–S": 2.32, "Ca–S": 2.86, "Rb–S": 3.23}, "neighbours": {"Rb": "8 S at 3.23 to 3.67 Å", "Ca": "6 S at 2.86 to 2.96 Å [CaS₆ trigonal prism]", "Sb": "4 S (2 at 2.32 and 2 at 2.34 Å) [SbS₄ tetrahedron, angles 100 to 113°]", "S1": "1 Sb at 2.32 Å, 1 Ca at 2.86 Å and 1 Rb at 3.23 Å", "S2": "1 Sb at 2.32 Å, 1 Ca at 2.92 Å and 3 Rb (1 at 3.31 and 2 at 3.67 Å)", "S3": "1 Sb at 2.34 Å, 2 Ca at 2.94 and 2.96 Å and 2 Rb at 3.48 and 3.52 Å"}, "shortest_distances_of_other_pairs_Å": {"Ca–Sb": 3.54, "Rb–Sb": 3.96}, "lowest_mixture_of_other_formulas": [{"formula": "RbSb2S4", "space_group": "P-1", "share_of_atoms": 0.4, "formation_energy_eV_per_atom": -0.63, "structure_is_by_analogy": true}, {"formula": "CaS", "space_group": "Fm-3m", "share_of_atoms": 0.286, "formation_energy_eV_per_atom": -2.485, "structure_is_from": "the Materials Project"}, {"formula": "Rb3SbS4", "space_group": "Pnma", "share_of_atoms": 0.229, "formation_energy_eV_per_atom": -1.087, "structure_is_from": "the Materials Project"}, {"formula": "S", "share_of_atoms": 0.086}], "energy_above_that_mixture_meV_per_atom": 44}, "notes_on_the_results": {"notes": ["DFT reaches this structure both by itself and after a learned potential has taken the relaxation's first steps. No distortion of lower symmetry was looked for, except any that an order of spins or orbitals brings, so the crystal may be unstable against one.", "Through its 6 S, Ca shares edges with 2 Ca and 2 Sb, and corners with 2 Sb. Through its 4 S, Sb shares edges with 2 Ca, and corners with 2 Ca. That count leaves out Rb.", "No moments survive from a start with parallel spins.", "The band gap is indirect, from Γ to the zone-boundary point k = (0.5, 0, 0). The least direct gap lies at Γ. Here k is in the reciprocal axes of the conventional cell."], "on_the_method": {"known_error": "On compounds with a large volume per atom in our tests, it missed measured formation enthalpies by 0.06 eV per atom and volumes by 1.7% on average. Its competing phases and elements may have used any of our builds. Put on one zero, their energies agreed within 0.13 meV per atom in nine of ten, but about one magnetic run in fifty ended in another state."}}, "run_times": {"relaxation_and_ground_state": ["The learned potential PET-MAD, first guess at the structure, which DFT may not use (14 atoms): 10 s on 4 vCPUs (Intel Xeon).", "r²SCAN+rVV10 single point, 3 runs (14 atoms): from 14 s (3×3×3 k-mesh) to 41 s (24 k-points, spin-polarised) on 4 vCPUs (Intel Xeon), summing to 77 s.", "r²SCAN+rVV10 single point (14 atoms, 96 k-points): 10 s on 16 vCPUs (Intel Xeon).", "r²SCAN+rVV10 relaxation, 2 runs (14 atoms, 6 steps): 5 s (24 k-points) and 14 s (18 k-points) on 16 vCPUs.", "r²SCAN+rVV10 single point with band energies, 2 runs (14 atoms, 24 k-points): 13 s (bands at 32 k-points) and 14 s (bands at 84 k-points) on 16 vCPUs (Intel Xeon).", "r²SCAN+rVV10 single point with band energies (14 atoms, 24 k-points, bands at 10 k-points): 20 s on 4 vCPUs (Intel Xeon).", "r²SCAN+rVV10+SOC single point with band energies (14 atoms, 3×3×3 k-mesh, bands at 14 k-points): 27 s on 16 vCPUs (Intel Xeon).", "Together these used 29 vCPU-minutes."]}}